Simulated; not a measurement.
{"formula": "Y12Co5Bi", "space_group": "Immm", "property": "Bader charges", "method": {"name": "r²SCAN, with Bader's analysis of the density", "program": "our DFT code", "known_error": "In our tests on over 100 crystals, our DFT code's and VASP's mean charges of an element differed by 0.01 e in the median, and by about 0.3 e at most, in perchlorates, where our DFT code's match a calculation with all the electrons."}, "notes": ["Sites are numbered by element in the order of the structure's list, and are given only where an element's atoms differ by 0.05 e or more.", "A Bader charge is not an oxidation state: in a salt it's usually smaller, and in an alloy it also counts how the atoms share the space.", "Our own script averages the atoms' charges, and gives any maximum of the density on a bond between two like atoms of a non-metal or metalloid to those atoms.", "Electrons between the atoms, as in an electride, count as an atom's unless the density has a maximum there.", "The values leave out spin–orbit coupling.", "The remaining notes are on the crystal's structure and ground state.", "r²SCAN can give a metal moments that are too large, or that the real one lacks, and can choose the wrong order."], "caution": "Some of these results are doubtful; see the notes after them.", "values": {"mean_charges_e": {"Y": null, "Co": -2.13, "Bi": -2.03}, "charges_of_unlike_sites_e": {"Co1": -2.6, "Co2": -1.98, "Co3": -2.05}, "mean_basin_volumes_Å3": {"Y": 20.7, "Co": 28.6, "Bi": 47.7}, "electrons_outside_the_atoms_per_formula_unit": null}, "structure": {"cell": {"a": 9.475, "b": 9.584, "c": 9.963}, "sites": [["Y", "8l", 0, 0.1984, 0.2086], ["Y", "8m", 0.3068, 0, 0.3119], ["Y", "8n", 0.2877, 0.1815, 0], ["Co", "2a", 0, 0, 0], ["Co", "4g", 0, 0.3829, 0], ["Co", "4j", 0.5, 0, 0.1085], ["Bi", "2c", 0.5, 0.5, 0]], "relaxed_in": "r²SCAN", "starting_structure": "a calculated one from the Materials Project"}, "ground_state": {"method": "r²SCAN", "program": "our DFT code", "energy_above_hull_meV_per_atom": 0, "magnetic_order": "antiferromagnetic", "kind_of_order_is_decided_in_this_method": false}, "notes_on_the_results": {"notes": ["The density has maxima away from the nuclei, whose 1.28 electrons per formula unit belong to no atom.", "Some are so faint that a small change of the density could remove them. Y has +1.16 e with them and about +1.06 without, so its charge is not settled.", "The basins leave out 3% of the cell, where the density is under 0.001 electrons per bohr³ or belongs to no atom.", "The remaining notes are on the crystal's structure and ground state.", "The magnetic order is undecided, since the lowest states are too close to rank with confidence."]}, "run_times": {"this_property": ["Our DFT code, r²SCAN single point with Bader charges (36 atoms, 96 k-points, spin-polarised): 6.0 min on 16 vCPUs (AMD EPYC)."]}}